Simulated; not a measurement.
{"formula": "InAl2F9", "space_group": "P321", "property": "large polarons", "method": {"name": "r²SCAN, by Fröhlich's model and Feynman's solution of it, from the band masses, the Born charges and the vibrations at Γ", "program": "dft", "known_error": "In our tests on six simple semiconductors and halides, the electrons' coupling lay within 20% of the value that follows from measurements in five (listed by Devreese, arXiv:cond-mat/0004497) and was half of it in CuCl (whose measured phonon we took from memory), and holes, edges of d or f bands and compounds of Pb, Bi or Po weren't tested."}, "notes": ["Spin–orbit coupling is left out. Where an edge is made of the levels of In, other than s levels, it can change that carrier's mass severalfold, and the other values change with the mass.", "Masses are in electron masses, at the polar phonons' energy from each band edge, and α is the Fröhlich coupling. The model leaves out short-range forces, which can trap a carrier whatever its α.", "Here k is in the reciprocal vectors of the cell that is given.", "The remaining notes are on the crystal's structure and ground state.", "The gap of a halide in r²SCAN is typically 25 to 35% too narrow, by our tests."], "caution": "Some of these results are doubtful; see the notes after them.", "structure": {"cell": {"a": 5, "c": 6.775}, "sites": [["In", "1a", 0, 0, 0], ["Al", "2d", "1/3", "2/3", 0.351], ["F", "3f", 0.5864, 0, 0.5], ["F", "6g", 0.0761, 0.352, 0.1933]], "relaxed_in": "r²SCAN", "starting_structure": "a calculated one, made by putting other elements into a structure from the Materials Project or the Crystallography Open Database and relaxing it with the learned potential PET-OMat"}, "values": {"electron_frohlich_coupling": 3.8, "electron_polaron_binding_meV": 259, "electron_polaron_mass_m_e": 1.7, "hole_frohlich_coupling": 10.6, "hole_polaron_binding_meV": null, "hole_polaron_mass_m_e": null, "mean_longitudinal_polar_phonon_meV": 65}, "ground_state": {"method": "r²SCAN", "program": "dft", "energy_above_hull_meV_per_atom": 28, "magnetic_order": "none"}, "notes_on_the_results": {"notes": ["ε∞ is 2.02 and ε₀ is 5.05, and 1/ε∞ − 1/ε₀, as a mean over directions, is 0.297. The longitudinal polar modes that screen most lie between 29 and 93 meV. One mean stands for them only roughly.", "Electrons, at Γ: the conductivity mass is 0.73, and α uses ⟨√m⟩² = 0.73. Summed over the polar modes, α is 3.80, and with a mean phonon of 65 meV the length √(ħ/2mω) is 9.0 Å. The polaron is bound by 259 meV, and its mass is 1.7.", "Holes, at a point near k = (0, 0, 0.44): the conductivity mass is 5.9, and α uses ⟨√m⟩² = 5.7, over 2 bands. Summed over the polar modes, α is 10.61, and with a mean phonon of 64 meV the length √(ħ/2mω) is 3.2 Å. The polaron is bound by 955 meV, and its mass is 970. The bands' mixing, which is left out, would make the polaron heavier. By direction and band, the masses run from about 2.5 to 9.8 or more, so one mass stands for them only roughly. The polaron's binding and mass count as no value, since so strongly coupled a carrier may well trap itself and hop, which a large polaron's model doesn't describe."]}, "run_times": {"this_property": ["r²SCAN DFPT Γ-point phonons, permittivity and Born charges with their ground state (12 atoms, 100 k-points, further k-points of its own for the field's response): 20 s on 16 vCPUs (AMD EPYC).", "r²SCAN single point with band energies, 3 runs (12 atoms, 100 k-points): from 9 s (bands at 1 k-point) to 19 s (bands at 56 k-points) on 4 vCPUs (AMD EPYC), summing to 42 s.", "Together these used 8.1 vCPU-minutes."]}}